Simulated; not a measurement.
{"formula": "CsLaP4O12", "space_group": "P2_1", "property": "surface energy and band edges", "of": {"face": "(0 0 1)", "termination": "O (out of PO), with P (out of PO) at 1.30 Å and O at 1.45 Å beneath it as cut"}, "method": {"name": "r²SCAN on a slab, with HSE06 for the band edges that are marked so", "program": "dft", "known_error": "In our tests on ten faces, ionisation energies were on average 0.4 eV off in HSE06 and 0.8 in r²SCAN, and up to 1.1 and 1.7 too low (MgO), and seven faces' affinities 0.3 and 0.4 eV off on average, and up to 0.9 and 1.2; the surface energy is untested."}, "notes": ["The band edges are the crystal's own, and leave out the face's states in the gap.", "The cut isn't flat, but goes round some atoms.", "The cut breaks 8.8 Cs–O (3.24 to 3.60 Å) and 2.9 La–O (2.46 Å) bonds per nm², for the two new faces together.", "The slab is bare and stoichiometric. A learned potential (PET-OMat) chose its cut and starting positions, from which r²SCAN relaxed it, with its middle held. A reconstruction may have been missed.", "The remaining notes are on the crystal's structure and ground state.", "The gap in r²SCAN is typically 20 to 30% too narrow, by our tests."], "caution": "Some of these results are doubtful; see the notes after them.", "values": {"surface_energy_J_per_m2": 0.27, "ionisation_energy_eV": 8.53, "electron_affinity_eV": 2.46, "ionisation_energy_hse06_eV": 9.4, "electron_affinity_hse06_eV": 2.23, "gap_at_face_eV": 5.45, "filled_surface_states_above_valence_top_eV": 0.51, "empty_surface_states_below_conduction_bottom_eV": 0.11, "tensile_surface_stress_averaged_over_directions_N_per_m": 0.3, "outer_atoms_move_out_from_slab_middle_A": {"O": -0.03}}, "structure": {"cell": {"a": 7.262, "b": 9.34, "c": 8.883, "beta": 99.41}, "sites": [["Cs", "2a", 0.173, 0.0025, 0.1777], ["La", "2a", 0.2968, 0.837, 0.6973], ["P", "2a", 0.1479, 0.4621, 0.5441], ["P", "2a", 0.1956, 0.41, 0.2278], ["P", "2a", 0.4158, 0.6111, 0.072], ["P", "2a", 0.4392, 0.2299, 0.6267], ["O", "2a", 0.0038, 0.8674, 0.8161], ["O", "2a", 0.0355, 0.8883, 0.4897], ["O", "2a", 0.1591, 0.5979, 0.6316], ["O", "2a", 0.2281, 0.4917, 0.3893], ["O", "2a", 0.2291, 0.5382, 0.1157], ["O", "2a", 0.2926, 0.3546, 0.6406], ["O", "2a", 0.3445, 0.2999, 0.2312], ["O", "2a", 0.3458, 0.0893, 0.5931], ["O", "2a", 0.3557, 0.6826, 0.924], ["O", "2a", 0.424, 0.783, 0.4676], ["O", "2a", 0.427, 0.0068, 0.9102], ["O", "2a", 0.4559, 0.7346, 0.1984]], "relaxed_in": "r²SCAN", "starting_structure": "a measured one from the Crystallography Open Database", "slab": {"atoms": 108, "thickness_A": 26.3, "surface_cell": {"a": 7.26, "b": 9.34, "gamma": 90.0}}}, "ground_state": {"method": "r²SCAN", "program": "dft", "energy_above_hull_meV_per_atom": 0, "magnetic_order": "none"}, "notes_on_the_results": {"notes": ["The gap is wider than any in our tests, so the band edges may be off by more than in those.", "The surface stress isn't converged with thickness: a thinner slab gives 0.5 N/m."]}, "run_times": {"this_property": ["The learned potential PET-OMat, first guess at the structure, which DFT may not use (36 atoms): 22 s on 4 vCPUs (AMD EPYC).", "The learned potential PET-OMat, screening and relaxations of candidate slabs, 3 runs (at most 128 atoms): from 4.2 min (1 face) to 15 min (14 faces) on 16 vCPUs, summing to 25 min.", "r²SCAN relaxation in a fixed cell, 6 runs (cell with vacuum): from 53 s (72 atoms, 6 k-points, 11 steps) to 7.7 min (180 atoms, 4 k-points, 9 steps) on 16 vCPUs, summing to 18 min.", "r²SCAN single point, 12 runs: from 7 s (36 atoms, 3×3×3 k-mesh) to 3.8 min (180 atoms, 6 k-points, cell with vacuum) on 16 vCPUs, summing to 12 min.", "r²SCAN single point with band energies, 3 runs (cell with vacuum): from 67 s (108 atoms, 9 k-points, bands at 14 k-points) to 9.9 min (180 atoms, 6 k-points, bands at 12 k-points) on 16 vCPUs, summing to 14 min.", "r²SCAN single point with band energies (36 atoms, 12 k-points, bands at 1 k-point): 35 s on 4 vCPUs (Intel Xeon).", "HSE06 single point with band energies (36 atoms, 12 k-points, bands at 5 k-points): 44 s on 16 vCPUs (Intel Xeon).", "HSE06 single point, 3 runs (cell with vacuum): from 2.2 min (72 atoms, 4 k-points) to 5.5 min (108 atoms, 2 k-points) on 16 vCPUs (Intel Xeon), summing to 10 min.", "Together these used 22 vCPU-hours.", "These runs were for 3 cuts of its faces together."]}}